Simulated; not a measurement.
{"formula": "Ba2InSn7", "space_group": "P-4m2", "property": "orbital make-up of the electronic states", "method": {"name": "r²SCAN, with Löwdin's projections of the states", "program": "our DFT code", "known_error": "In our tests on 61 crystals, our DFT code and VASP agreed within 0.05 eV on a centre and 1 point on a share nine times in ten, but another choice of orbitals often changes a share by 10 to 60% of itself, and typically moves a centre by 0.1 eV, or by 0.3 for an early metal's d and 0.7 for a metal's p."}, "notes": ["Our DFT code projects the states on free atoms' orbitals, made orthogonal by Löwdin's method, and our own script averages over energy, so counts and shares are approximate.", "A shell's centre is the mean energy of the middle 80% of its filled states, over all its element's atoms, and its marks are the means around their 10% and 90% points. Its count includes its share of the bonds, so a formally empty shell has one too.", "Energies are from the Fermi level, and states are counted down to −17 eV. A shell may have gaps between its marks, so its centre is a mean and needn't be a level. Weight in a distant band can pull a mark far out, and the centre too.", "Densities of states are of both spins, and are converged to about 5%, except beside narrow peaks and in dips. Those at the Fermi level are averaged over about 0.1 eV, so beside a steep edge they take in its tail.", "The rest of the states lies in shells that aren't named, such as most elements' outer s, or in no orbital, as between the atoms. Most metals' empty p shells aren't projected on, so their neighbours' counts and shares take in part of that weight.", "The empty d shell of Ba is projected on for the shares, and not for the counts.", "The d shell of Ba is wide enough to take in part of the neighbours' states, so its weight at the Fermi level can be too high.", "These states are calculated without spin–orbit coupling, which would split Ba 5p, In 5p and Sn 5p.", "The remaining notes are on the crystal's structure and ground state.", "r²SCAN puts grey tin, the reference for Sn, about 0.1 eV per atom too far below white tin, the metal (against the real difference in Mehl et al., arXiv:2010.07168). So a metal's formation energy can be about 0.1 eV too high for each Sn atom, as our fit to measured intermetallics also finds, with a wide scatter. That changes its energy above the hull only where elemental Sn is a competing phase."], "structure": {"cell": {"a": 5.568, "c": 10.468}, "sites": [["Ba", "2g", 0, 0.5, 0.2494], ["In", "1a", 0, 0, 0], ["Sn", "1b", 0.5, 0.5, 0], ["Sn", "1c", 0.5, 0.5, 0.5], ["Sn", "1d", 0, 0, 0.5], ["Sn", "2g", 0, 0.5, 0.609], ["Sn", "2g", 0, 0.5, 0.8877]], "relaxed_in": "r²SCAN", "starting_structure": "a calculated one from the Alexandria database"}, "values": {"filled_shells": {"Ba 5p": {"electrons_per_atom": 6.0, "centre_eV": -14.64, "lower_mark_eV": -14.7, "upper_mark_eV": -14.6}, "In 5s": {"electrons_per_atom": 1.4, "centre_eV": -5.26, "lower_mark_eV": -8.7, "upper_mark_eV": -1.4}, "In 5p": {"electrons_per_atom": 2.1, "centre_eV": -3.14, "lower_mark_eV": -9.0, "upper_mark_eV": -0.5}, "Sn 5s": {"electrons_per_atom": 1.5, "centre_eV": -7.4, "lower_mark_eV": -9.9, "upper_mark_eV": -2.7}, "Sn 5p": {"electrons_per_atom": 2.8, "centre_eV": -3.04, "lower_mark_eV": -7.7, "upper_mark_eV": -0.7}}, "states_at_the_fermi_level_per_eV_per_atom": 0.42, "mean_states_per_eV_per_atom_in_ranges_from_the_fermi_level": {"−1.5 to 0 eV": 0.41, "−0.3 to 0 eV": 0.4, "0 to 0.3 eV": 0.46, "0 to 1.5 eV": 0.58}, "shares_at_the_fermi_level_percent": {"Sn 5p": 49, "Sn 5s": 17, "Ba 5d": 16, "In 5p": 8, "In 5s": 2, "the rest": 7}, "states_at_the_fermi_level_per_eV_per_atom_of_its_element": {"Ba 5d": 0.34, "In 5s": 0.093, "In 5p": 0.36, "Sn 5s": 0.1, "Sn 5p": 0.29}}, "ground_state": {"method": "r²SCAN", "program": "our DFT code", "energy_above_hull_meV_per_atom": 83, "magnetic_order": "none"}, "notes_on_the_results": {"notes": ["Within 1.5 eV of the Fermi level the density of states, per eV and atom and averaged over about 0.1 eV, is highest (0.77) at +1.45 eV. Within 1.5 eV of the Fermi level it is lowest (0.35) at −1.35 eV."]}, "run_times": {"this_property": ["Our DFT code, r²SCAN single point with density of states, 2 runs (10 atoms, 196 k-points, 1,008-point k-mesh for the density of states): 46 to 63 s each on 16 vCPUs (Intel Xeon).", "Of these, the runs added for the analysis of the shells (methods run: r²SCAN) used 17 vCPU-minutes.", "Of these, the runs added for the analysis of the Fermi level (methods run: r²SCAN) used 12 vCPU-minutes.", "A calculation may also rest on runs that weren't added for it."]}}